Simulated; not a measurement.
{"formula": "Y3GaO6", "space_group": "Cmc2_1", "property": "infrared spectrum", "method": {"name": "r²SCAN, from the harmonic vibrations at Γ and the Born charges", "program": "dft", "known_error": "In our tests of r²SCAN on 200 measured infrared and Raman lines of 41 crystals, half of the frequencies were within 1.6% and nine in ten within 7%, soft ones worst, but no intensity was compared with a measurement."}, "notes": ["By symmetry, the optical modes are 13A2, seen in Raman spectra alone; and 16A1 + 12B1 + 16B2, seen in both Raman and infrared spectra.", "The lines are at their harmonic, transverse frequencies. Stability away from Γ wasn't calculated. Only some are described one by one, mostly the strongest. Intensities are areas, averaged over directions and for a mole of the formula as it's written. A relative one has the largest as 100, and is null where symmetry forbids the line. Brackets give the direction of the field that is absorbed. Only the main shares of the kinetic energy are given. A line with no motion named may still stretch bonds.", "The remaining notes are on the crystal's structure and ground state.", "The gap in r²SCAN is typically 20 to 30% too narrow, by our tests."], "values": {"infrared_active_lines": 44, "strongest_line_cm-1": 325, "its_intensity_km_per_mol": 1480, "total_intensity_km_per_mol": 7609, "highest_polar_longitudinal_frequency_cm-1": 693, "lines": [{"frequency_cm-1": 93, "symmetry": "A2", "relative_intensity": null, "raman_active": true, "kinetic_energy": "Y 63%, Ga 26%"}, {"frequency_cm-1": 317, "symmetry": "B1 (∥ a)", "relative_intensity": 73, "raman_active": true, "kinetic_energy": "O 75%, Y 20%", "motion": "stretches Y–O"}, {"frequency_cm-1": 325, "symmetry": "B2 (∥ b)", "relative_intensity": 100, "raman_active": true, "kinetic_energy": "O 79%", "motion": "stretches Y–O"}, {"frequency_cm-1": 340, "symmetry": "B1 (∥ a)", "relative_intensity": 26, "raman_active": true, "kinetic_energy": "O 90%", "motion": "stretches Y–O"}, {"frequency_cm-1": 359, "symmetry": "A1 (∥ c)", "relative_intensity": 63, "raman_active": true, "kinetic_energy": "O 89%", "motion": "stretches Y–O"}, {"frequency_cm-1": 365, "symmetry": "A1 (∥ c)", "relative_intensity": 30, "raman_active": true, "kinetic_energy": "O 86%", "motion": "bends GaO₄ groups"}, {"frequency_cm-1": 417, "symmetry": "A1 (∥ c)", "relative_intensity": 24, "raman_active": true, "kinetic_energy": "O 96%", "motion": "stretches Y–O"}, {"frequency_cm-1": 593, "symmetry": "B1 (∥ a)", "relative_intensity": 24, "raman_active": true, "kinetic_energy": "O 94%", "motion": "stretches Ga–O antisymmetrically"}, {"frequency_cm-1": 621, "symmetry": "A1 (∥ c)", "relative_intensity": 23, "raman_active": true, "kinetic_energy": "O 89%", "motion": "stretches Ga–O antisymmetrically"}, {"frequency_cm-1": 676, "symmetry": "B2 (∥ b)", "relative_intensity": 0, "raman_active": true, "kinetic_energy": "O 94%", "motion": "stretches Ga–O"}], "all_absorbing_lines_cm-1": [130, 140, 141, 147, 147, 171, 172, 181, 182, 183, 203, 232, 240, 248, 248, 277, 292, 293, 308, 317, 325, 340, 351, 352, 359, 360, 365, 370, 399, 417, 424, 433, 449, 492, 523, 557, 569, 585, 589, 593, 621, 640, 648, 676], "their_relative_intensities": [0, 0, 0, 2, 2, 0, 1, 15, 1, 14, 10, 0, 3, 4, 0, 4, 0, 4, 11, 73, 100, 26, 19, 1, 63, 1, 30, 11, 6, 24, 9, 4, 3, 0, 1, 1, 21, 0, 0, 24, 23, 1, 1, 0]}, "structure": {"cell": {"a": 8.845, "b": 11.095, "c": 5.403}, "sites": [["Y", "4a", 0, 0.1023, 0], ["Y", "8b", 0.1933, 0.3946, 0.0467], ["Ga", "4a", 0, 0.3068, 0.5786], ["O", "4a", 0, 0.2849, 0.2421], ["O", "4a", 0, 0.4601, 0.7219], ["O", "8b", 0.1575, 0.2361, 0.7565], ["O", "8b", 0.1604, 0.0167, 0.2742]], "relaxed_in": "r²SCAN", "starting_structure": "a calculated one from the Materials Project"}, "ground_state": {"method": "r²SCAN", "program": "dft", "energy_above_hull_meV_per_atom": 1, "magnetic_order": "none"}, "notes_on_the_results": {"notes": ["The Born charges, as means over directions and each element's atoms, are 3.72 for Y, 2.66 for Ga and −2.31 for O."]}, "run_times": {"this_property": ["r²SCAN DFPT Γ-point phonons, permittivity and Born charges with their ground state (20 atoms, 48 k-points, 96-point k-mesh for the field's response in a reduced basis): 5.2 min on 16 vCPUs (AMD EPYC)."]}}